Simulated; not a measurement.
{"material": "ZrZn on ZnO(000-1)", "family": "contacts to zinc oxide and gallium oxide", "design": {"semiconductor": "ZnO", "face": "(000-1)", "contact": "ZrZn"}, "name": "ZrZn on ZnO(000-1)", "semiconductor": "ZnO", "semiconductor_face": "(000-1)", "contact": "ZrZn", "contact_structure": "relaxed from COD 1540230", "contact_space_group": "Pm-3m", "spin": "none, so any magnetic order is left out", "terminating_element": null, "segregated_element": null, "method": "Periodic cells of alternating semiconductor and contact, each with two interfaces and its own orientation of the contact, which takes the strain. The learned potential PET-MAD chose each cell's endings and arrangement. Our DFT code then relaxed all but the semiconductor's middle in r²SCAN (PAW, 480 eV). The potential searched cell 1 twice, on slabs with 6 and with 12 Å of the contact, and the first structure was kept unless the second was over 0.02 J/m² lower by that potential. A barrier joins r²SCAN's Fermi level to the bulk's HSE06 band edges through the electrostatic potential in that middle, with spin–orbit coupling in the valence edge. It is the named face's, and the interface energy is the mean of that face's and the opposite one's. The interface energy is against the bulk semiconductor and the strained contact, whose strain energy is the learned potential's, at the chemical potentials given, which are in the middle of any range that is left free, and against the pure element for any added atoms. That with no reservoir has each cell at the potentials that favour it least, of those that the two crystals allow. A relaxation has settled once its forces are under 0.12 eV/Å and the next step promises under 0.03 eV, or once they are under 0.35 eV/Å and two steps have gained under 0.03 eV.", "check_against_measurements": {"summary": "This method failed its comparison with measurements on such contacts. Against published electron barriers of 28 contacts on ZnO and β-Ga₂O₃, it was 0.57 eV off (root mean square), and 0.28 eV too low on average. The difference between two contacts was 0.75 eV off, which is worse than the 0.25 eV of predicting none, as it makes barriers vary with the metal far more than measured ones do. Compounds and interface energies are unchecked. That comparison came before the search was made to favour stoichiometric faces, and a rerun of most of its cases was still worse than predicting none. The calculated gaps of ZnO and β-Ga₂O₃ are only 2.50 and 4.19 eV, against a measured 3.35 (as quoted in Allen's thesis, University of Canterbury, 2008) and 4.88 (as quoted by Mock et al., Physical Review B 96, 245205, 2017), so hole barriers are probably too low. So these values are this method's, and aren't known to be a real contact's.", "properties": {}}, "notes": ["on this polar face the barrier is rough, as the potential's slope in the semiconductor's middle is followed in a straight line to the face", "every interface is clean and at 0 K; the search lets the outer 3 to 4 Å of each crystal mix, which for a reactive metal can take up most or all of the contact, as that may be only 11 Å thick", "the search is short and can miss the lowest arrangement, and the barriers have no image lowering or band bending", "the k-mesh is shifted to leave out the zone's centre, so states at a band's very edge aren't sampled; a negative barrier means that the Fermi level lies in the band, and its size is rough", "VASP supplied the band edges' small steps from the k-mesh to the true extrema, and the spin–orbit shift", "in choosing the cells, any more or less O than a stoichiometric face has was priced at whichever end of the semiconductor's range of chemical potentials favours it least", "the search could add or remove outer atoms, so the element that meets the contact needn't be the one that usually ends this face"], "caution": "Some of these results are doubtful; see the notes after them.", "electron_barrier_eV": null, "hole_barrier_eV": null, "hse06_band_gap_eV": 2.5, "interface_energy_J_per_m2": -2.11, "interface_energy_with_no_reservoir_J_per_m2": -1.53, "values_are": "means over the cells", "cells_without_a_result": 0, "barrier_standard_error_eV": null, "barrier_standard_error_is": null, "chemical_potentials_against_the_elements_eV": {"Zn": -0.33, "O": -2.94, "Zr": -0.33}, "cells": [{"contact_face": "(110)", "contact_strains_percent": [6.6, -4.5], "area_angstrom2": 63.6, "formula": "O72Zn82Zr24", "electron_barrier_eV": null, "hole_barrier_eV": null, "interface_energy_J_per_m2": -2.1, "rough_electron_barrier_at_the_opposite_face_eV": null, "depth_of_the_deepest_atom_whose_bonding_differs_from_the_bulks_angstrom": 5.5, "k_mesh": [6, 2, 1], "largest_force_eV_per_angstrom": 0.091, "relaxation_settled": true, "thickest_mixed_layer_angstrom": 1.8, "contact_atoms": 43, "contact_atoms_over_3.6_angstrom_from_the_semiconductors": 14, "structure_from_the_learned_potential": {"lattice_angstrom": [[4.858, 2.805, 0.0], [-8.097, 8.415, 0.0], [-0.069, 4.581, 38.268]], "species": ["Zn", "Zn", "Zn", "Zn", "Zr", "Zr", "Zr", "Zr", "O", "O", "Zn", "O", "O", "O", "Zr", "Zr", "O", "Zr", "O", "O", "Zr", "O", "O", "O", "Zn", "O", "Zn", "Zn", "Zn", "O", "O", "Zn", "O", "Zn", "Zn", "O", "O", "Zn", "O", "Zn", "O", "O", "O", "O", "Zn", "Zn", "Zn", "Zn", "Zn", "Zn", "Zn", "Zn", "Zn", "Zn", "Zn", "Zn", "O", "O", "O", "O", "O", "O", "O", "Zn", "Zn", "Zn", "Zn", "Zn", "Zn", "Zn", "O", "O", "O", "O", "O", "O", "O", "Zn", "Zn", "Zn", "Zn", "Zn", "Zn", "Zn", "O", "O", "O", "O", "O", "O", "O", "Zn", "Zn", "Zn", "Zn", "Zn", "Zn", "Zn", "O", "O", "O", "O", "O", "O", "O", "Zn", "Zn", "Zn", "Zn", "Zn", "Zn", "Zn", "O", "O", "O", "O", "O", "O", "O", "Zn", "Zn", "Zn", "Zn", "Zn", "Zn", "Zn", "O", "O", "O", "O", "O", "O", "O", "Zn", "Zn", "Zn", "Zn", "Zn", "Zn", "Zn", "O", "O", "Zn", "Zn", "Zr", "Zr", "Zr", "Zr", "O", "O", "O", "O", "O", "O", "Zr", "Zr", "Zr", "Zr", "Zn", "Zn", "Zn", "Zn", "Zr", "Zn", "Zr", "Zn", "Zr", "Zn", "Zr", "Zn", "Zr", "Zn", "Zr", "Zn", "Zr", "Zn", "Zr", "Zn"], "cartesian_positions_angstrom": [[-1.435, 6.416, -16.523], [-5.34, 7.638, -16.452], [1.04, 5.333, -16.328], [-0.072, 0.84, -16.181], [-1.165, 3.637, -16.134], [2.318, 2.247, -15.883], [-3.947, 5.411, -15.452], [-2.659, 8.77, -15.304], [-4.633, 9.325, -14.578], [-2.314, 4.375, -14.136], [0.191, 2.234, -14.052], [-0.741, 8.166, -14.006], [-3.317, 6.994, -13.957], [2.099, 3.022, -13.862], [2.101, 5.111, -13.75], [-1.356, 6.186, -13.629], [-2.478, 10.077, -13.55], [-5.309, 7.551, -13.425], [0.365, 5.331, -12.834], [-1.049, 1.671, -12.546], [3.801, 2.234, -12.827], [-5.707, 9.273, -12.288], [-1.699, 6.529, -11.487], [-4.907, 6.78, -11.41], [0.01, 5.536, -10.863], [-3.442, 9.72, -11.007], [-1.759, 8.516, -10.982], [-3.337, 5.74, -10.587], [-1.593, 2.617, -10.746], [-3.216, 3.712, -10.398], [3.136, 3.585, -10.002], [-5.152, 8.6, -10.479], [-0.048, 3.69, -10.153], [1.503, 2.488, -10.152], [0.175, 0.094, -9.951], [-1.606, 8.496, -9.088], [-3.261, 5.794, -8.493], [-3.277, 3.806, -8.333], [-4.798, 8.35, -7.509], [-0.093, 3.824, -8.11], [-1.714, 2.866, -7.558], [1.532, 2.777, -7.536], [-0.06, 5.726, -7.634], [-3.217, 11.127, -7.636], [-1.692, 6.862, -7.866], [-5.051, 6.397, -7.857], [-2.984, 9.116, -7.749], [-6.366, 9.311, -8.138], [3.185, 3.762, -7.958], [-4.852, 8.421, -5.474], [-3.235, 5.634, -5.25], [-1.605, 8.392, -5.732], [-1.624, 2.82, -5.541], [0.006, 5.623, -5.6], [0.008, -0.025, -5.524], [1.593, 2.806, -5.509], [1.611, 0.934, -4.938], [-4.878, 6.539, -4.918], [-3.209, 9.335, -4.921], [-3.249, 3.747, -4.954], [-1.595, 6.544, -4.917], [3.244, 3.742, -4.973], [-0.014, 3.772, -4.95], [1.619, 0.935, -2.929], [-4.858, 6.545, -2.929], [-3.239, 9.35, -2.929], [-3.239, 3.74, -2.929], [-1.619, 6.545, -2.929], [3.239, 3.74, -2.929], [0.0, 3.74, -2.929], [-4.858, 8.415, -2.296], [-3.239, 5.61, -2.296], [-1.619, 8.415, -2.296], [-1.619, 2.805, -2.296], [0.0, 5.61, -2.296], [0.0, 0.0, -2.296], [1.619, 2.805, -2.296], [-4.858, 8.415, -0.316], [-3.239, 5.61, -0.316], [-1.619, 8.415, -0.316], [-1.619, 2.805, -0.316], [0.0, 5.61, -0.316], [0.0, 0.0, -0.316], [1.619, 2.805, -0.316], [1.619, 0.935, 0.316], [-4.858, 6.545, 0.316], [-3.239, 9.35, 0.316], [-3.239, 3.74, 0.316], [-1.619, 6.545, 0.316], [3.239, 3.74, 0.316], [0.0, 3.74, 0.316], [1.619, 0.935, 2.296], [-4.858, 6.545, 2.296], [-3.239, 9.35, 2.296], [-3.239, 3.74, 2.296], [-1.619, 6.545, 2.296], [3.239, 3.74, 2.296], [0.0, 3.74, 2.296], [-4.858, 8.415, 2.929], [-3.239, 5.61, 2.929], [-1.619, 8.415, 2.929], [-1.619, 2.805, 2.929], [0.0, 5.61, 2.929], [0.0, 0.0, 2.929], [1.619, 2.805, 2.929], [-4.854, 8.414, 4.887], [-3.25, 5.573, 4.893], [-1.616, 8.41, 4.884], [-1.614, 2.806, 4.913], [-0.001, 5.586, 4.9], [0.005, 0.014, 4.879], [1.604, 2.826, 4.901], [1.624, 0.948, 5.53], [-4.854, 6.543, 5.522], [-3.234, 9.364, 5.503], [-3.246, 3.712, 5.578], [-1.63, 6.534, 5.513], [3.244, 3.73, 5.558], [-0.007, 3.737, 5.62], [-1.687, 6.555, 7.449], [3.29, 3.663, 7.504], [-6.442, 9.366, 7.471], [-3.206, 9.406, 7.446], [-4.854, 6.551, 7.475], [-3.281, 3.672, 7.547], [-0.026, 3.752, 7.605], [-4.796, 8.435, 8.085], [-1.625, 8.446, 8.094], [-3.263, 5.558, 8.124], [-1.648, 2.734, 8.173], [-0.093, 5.633, 8.235], [1.626, 2.813, 8.204], [-8.017, 8.418, 8.229], [-0.615, 6.226, 10.032], [-1.646, 2.215, 10.014], [-3.513, 5.715, 10.069], [-4.615, 8.473, 10.052], [1.82, 2.443, 10.122], [-1.776, 8.441, 10.069], [-7.379, 8.407, 10.14], [-2.465, 3.74, 11.049], [0.171, 5.002, 11.355], [3.563, 3.332, 11.768], [-2.886, 10.011, 12.397], [-0.876, 3.601, 12.368], [-2.856, 7.243, 12.337], [-5.83, 9.334, 12.496], [0.918, 6.46, 12.646], [-4.823, 7.443, 12.817], [-2.517, 5.278, 13.062], [0.586, 2.25, 13.343], [-0.864, 7.415, 13.242], [2.508, 5.345, 13.553], [-0.048, 4.852, 13.907], [-5.566, 6.447, 14.415], [1.544, 3.657, 14.601], [-3.268, 11.681, 14.659], [-1.641, 5.941, 14.934], [-3.215, 8.403, 15.212], [-5.46, 9.577, 15.327], [-1.297, 3.004, 15.708], [-3.915, 4.376, 15.795], [-2.326, 4.029, 17.939], [0.194, 5.126, 17.223], [0.74, 2.152, 17.473], [2.939, 3.896, 17.353], [-1.095, 7.735, 17.546], [-3.686, 6.634, 17.139], [-3.988, 9.632, 17.579], [-6.362, 7.868, 16.973], [1.075, 4.45, 19.758], [-1.17, 3.002, 20.245], [-3.447, 11.723, 19.852], [-5.735, 10.117, 20.118], [-2.042, 6.106, 19.972], [0.503, 7.298, 20.003], [-5.267, 7.284, 19.463], [-2.995, 8.917, 20.111]]}, "structure_relaxed_in_r2scan": {"lattice_angstrom": [[4.858, 2.805, 0.0], [-8.097, 8.415, 0.0], [-0.602, 4.696, 38.499]], "species": ["Zn", "Zn", "Zn", "Zn", "Zr", "Zr", "Zr", "Zr", "O", "O", "Zn", "O", "O", "O", "Zr", "Zr", "O", "Zr", "O", "O", "Zr", "O", "O", "O", "Zn", "O", "Zn", "Zn", "Zn", "O", "O", "Zn", "O", "Zn", "Zn", "O", "O", "Zn", "O", "Zn", "O", "O", "O", "O", "Zn", "Zn", "Zn", "Zn", "Zn", "Zn", "Zn", "Zn", "Zn", "Zn", "Zn", "Zn", "O", "O", "O", "O", "O", "O", "O", "Zn", "Zn", "Zn", "Zn", "Zn", "Zn", "Zn", "O", "O", "O", "O", "O", "O", "O", "Zn", "Zn", "Zn", "Zn", "Zn", "Zn", "Zn", "O", "O", "O", "O", "O", "O", "O", "Zn", "Zn", "Zn", "Zn", "Zn", "Zn", "Zn", "O", "O", "O", "O", "O", "O", "O", "Zn", "Zn", "Zn", "Zn", "Zn", "Zn", "Zn", "O", "O", "O", "O", "O", "O", "O", "Zn", "Zn", "Zn", "Zn", "Zn", "Zn", "Zn", "O", "O", "O", "O", "O", "O", "O", "Zn", "Zn", "Zn", "Zn", "Zn", "Zn", "Zn", "O", "O", "Zn", "Zn", "Zr", "Zr", "Zr", "Zr", "O", "O", "O", "O", "O", "O", "Zr", "Zr", "Zr", "Zr", "Zn", "Zn", "Zn", "Zn", "Zr", "Zn", "Zr", "Zn", "Zr", "Zn", "Zr", "Zn", "Zr", "Zn", "Zr", "Zn", "Zr", "Zn", "Zr", "Zn"], "cartesian_positions_angstrom": [[-1.316, 6.218, -16.79], [-5.228, 7.658, -16.636], [1.211, 5.106, -16.59], [0.206, 0.748, -16.425], [-1.034, 3.517, -16.251], [2.521, 2.3, -15.974], [-3.818, 5.367, -15.812], [-2.489, 8.61, -15.554], [-4.461, 9.24, -14.819], [-2.124, 4.145, -14.278], [0.335, 2.096, -14.214], [-0.615, 7.866, -14.454], [-3.171, 6.878, -14.206], [2.245, 2.828, -13.858], [2.208, 4.938, -13.87], [-1.268, 6.012, -13.812], [-2.225, 9.965, -13.885], [-5.085, 7.271, -13.498], [0.478, 5.237, -12.987], [-0.896, 1.601, -12.677], [4.073, 2.082, -13.065], [-5.123, 8.953, -12.333], [-1.607, 6.45, -11.676], [-4.748, 6.13, -11.889], [0.104, 5.539, -11.031], [-2.973, 10.044, -11.273], [-1.567, 8.442, -10.999], [-3.178, 5.63, -10.76], [-1.464, 2.583, -10.839], [-3.113, 3.618, -10.473], [3.23, 3.595, -10.018], [-4.381, 8.679, -10.51], [-0.015, 3.77, -10.191], [1.582, 2.573, -10.087], [0.405, 0.421, -10.238], [-1.374, 8.638, -9.099], [-3.047, 5.806, -8.7], [-3.216, 3.861, -8.413], [-4.849, 8.513, -7.42], [-0.086, 3.937, -8.167], [-1.659, 2.913, -7.58], [1.555, 2.915, -7.552], [0.01, 5.828, -7.647], [-3.187, 11.156, -7.554], [-1.628, 6.994, -7.9], [-4.674, 7.027, -8.804], [-2.971, 9.168, -7.852], [-6.43, 9.394, -8.063], [3.283, 3.792, -8.011], [-4.892, 8.39, -5.481], [-3.286, 5.659, -5.258], [-1.717, 8.35, -5.744], [-1.624, 2.849, -5.568], [-0.002, 5.654, -5.627], [-0.007, -0.03, -5.509], [1.592, 2.834, -5.527], [1.583, 0.966, -4.922], [-4.96, 6.496, -4.938], [-3.264, 9.337, -4.883], [-3.255, 3.764, -4.95], [-1.62, 6.504, -4.891], [3.233, 3.773, -4.96], [-0.018, 3.798, -4.948], [1.619, 0.935, -2.929], [-4.858, 6.545, -2.929], [-3.239, 9.35, -2.929], [-3.239, 3.74, -2.929], [-1.619, 6.545, -2.929], [3.239, 3.74, -2.929], [0.0, 3.74, -2.929], [-4.858, 8.415, -2.296], [-3.239, 5.61, -2.296], [-1.619, 8.415, -2.296], [-1.619, 2.805, -2.296], [0.0, 5.61, -2.296], [0.0, 0.0, -2.296], [1.619, 2.805, -2.296], [-4.858, 8.415, -0.316], [-3.239, 5.61, -0.316], [-1.619, 8.415, -0.316], [-1.619, 2.805, -0.316], [0.0, 5.61, -0.316], [0.0, 0.0, -0.316], [1.619, 2.805, -0.316], [1.619, 0.935, 0.316], [-4.858, 6.545, 0.316], [-3.239, 9.35, 0.316], [-3.239, 3.74, 0.316], [-1.619, 6.545, 0.316], [3.239, 3.74, 0.316], [0.0, 3.74, 0.316], [1.619, 0.935, 2.296], [-4.858, 6.545, 2.296], [-3.239, 9.35, 2.296], [-3.239, 3.74, 2.296], [-1.619, 6.545, 2.296], [3.239, 3.74, 2.296], [0.0, 3.74, 2.296], [-4.858, 8.415, 2.929], [-3.239, 5.61, 2.929], [-1.619, 8.415, 2.929], [-1.619, 2.805, 2.929], [0.0, 5.61, 2.929], [0.0, 0.0, 2.929], [1.619, 2.805, 2.929], [-4.822, 8.434, 4.89], [-3.227, 5.58, 4.908], [-1.602, 8.423, 4.889], [-1.607, 2.822, 4.916], [0.009, 5.596, 4.911], [0.028, 0.016, 4.884], [1.607, 2.838, 4.906], [1.647, 0.954, 5.518], [-4.839, 6.56, 5.504], [-3.21, 9.375, 5.533], [-3.238, 3.718, 5.586], [-1.614, 6.553, 5.523], [3.259, 3.738, 5.526], [-0.001, 3.744, 5.625], [-1.643, 6.605, 7.472], [3.313, 3.701, 7.468], [-6.393, 9.378, 7.461], [-3.15, 9.421, 7.494], [-4.829, 6.584, 7.457], [-3.273, 3.675, 7.576], [-0.022, 3.76, 7.63], [-4.756, 8.458, 8.111], [-1.568, 8.48, 8.145], [-3.241, 5.58, 8.072], [-1.637, 2.74, 8.201], [-0.081, 5.635, 8.259], [1.66, 2.828, 8.163], [-7.994, 8.463, 8.193], [-0.821, 6.126, 10.049], [-1.657, 2.06, 10.018], [-3.5, 5.745, 10.003], [-4.566, 8.464, 10.072], [1.9, 2.451, 10.072], [-1.469, 8.588, 10.178], [-7.507, 8.704, 10.118], [-2.488, 3.516, 11.086], [0.084, 4.936, 11.338], [3.493, 3.168, 11.791], [-2.872, 9.833, 11.975], [-0.91, 3.525, 12.368], [-2.862, 7.143, 12.318], [-5.823, 9.175, 12.484], [0.934, 6.299, 12.681], [-4.816, 7.362, 12.884], [-2.504, 5.1, 13.049], [0.475, 2.071, 13.267], [-0.842, 7.287, 13.176], [2.524, 5.259, 13.67], [-0.031, 4.728, 13.91], [-5.66, 6.286, 14.354], [1.551, 3.412, 14.493], [-3.314, 11.489, 14.496], [-1.669, 5.856, 14.906], [-3.25, 8.24, 15.279], [-5.493, 9.438, 15.297], [-1.515, 2.914, 15.638], [-3.95, 4.37, 15.815], [-2.281, 4.12, 17.95], [0.309, 4.94, 16.974], [0.62, 1.986, 17.419], [2.766, 3.83, 17.227], [-1.138, 7.514, 17.553], [-3.813, 6.589, 17.195], [-4.027, 9.625, 17.561], [-6.37, 7.699, 16.808], [0.792, 4.618, 19.676], [-1.389, 3.139, 20.41], [-3.899, 11.778, 19.84], [-6.171, 10.156, 20.192], [-2.288, 6.201, 19.951], [0.306, 7.427, 20.096], [-5.64, 7.351, 19.406], [-3.318, 8.94, 20.169]]}}, {"contact_face": "(111)", "contact_strains_percent": [5.3, 5.3], "area_angstrom2": 63.6, "formula": "O65Zn74Zr23", "electron_barrier_eV": null, "hole_barrier_eV": null, "interface_energy_J_per_m2": -2.13, "rough_electron_barrier_at_the_opposite_face_eV": null, "depth_of_the_deepest_atom_whose_bonding_differs_from_the_bulks_angstrom": 5.5, "k_mesh": [4, 4, 1], "largest_force_eV_per_angstrom": 0.087, "relaxation_settled": true, "thickest_mixed_layer_angstrom": 4.7, "contact_atoms": 41, "contact_atoms_over_3.6_angstrom_from_the_semiconductors": 15, "structure_from_the_learned_potential": {"lattice_angstrom": [[6.478, 5.61, 0.0], [-8.097, 2.805, 0.0], [-3.924, 0.447, 36.205]], "species": ["Zn", "Zn", "Zn", "Zr", "Zr", "Zr", "Zn", "Zn", "Zn", "O", "O", "Zr", "O", "O", "Zr", "O", "O", "Zr", "Zr", "Zr", "O", "O", "O", "O", "O", "Zn", "O", "Zn", "O", "O", "Zn", "Zn", "Zn", "Zn", "Zn", "Zn", "Zn", "Zn", "Zn", "Zn", "Zn", "Zn", "O", "O", "O", "O", "O", "O", "O", "Zn", "Zn", "Zn", "Zn", "Zn", "Zn", "Zn", "O", "O", "O", "O", "O", "O", "O", "Zn", "Zn", "Zn", "Zn", "Zn", "Zn", "Zn", "O", "O", "O", "O", "O", "O", "O", "Zn", "Zn", "Zn", "Zn", "Zn", "Zn", "Zn", "O", "O", "O", "O", "O", "O", "O", "Zn", "Zn", "Zn", "Zn", "Zn", "Zn", "Zn", "O", "O", "O", "O", "O", "O", "O", "Zn", "Zn", "Zn", "Zn", "Zn", "Zn", "Zn", "O", "O", "O", "O", "O", "O", "O", "Zr", "Zn", "Zn", "Zn", "Zn", "O", "O", "O", "O", "O", "O", "O", "Zr", "Zn", "Zr", "O", "Zr", "O", "Zn", "Zn", "Zn", "Zn", "Zr", "Zr", "Zn", "Zn", "Zn", "Zn", "Zr", "Zr", "Zr", "Zn", "Zn", "Zn", "Zr", "Zr", "Zr", "Zn", "Zn", "Zn", "Zr", "Zr", "Zr"], "cartesian_positions_angstrom": [[-6.338, 3.459, -14.824], [3.356, 5.412, -14.894], [-1.58, 4.396, -14.556], [-0.919, 1.432, -13.93], [0.746, 6.284, -14.168], [-4.489, 5.488, -13.77], [-3.342, 2.842, -13.343], [-1.933, 6.884, -13.114], [0.696, 3.667, -13.009], [-0.157, 0.603, -12.199], [3.991, 3.862, -12.023], [-6.215, 3.14, -11.94], [1.035, 6.811, -11.922], [-4.332, 4.072, -11.945], [2.948, 5.606, -11.904], [-2.372, 1.68, -11.937], [-1.558, 6.525, -11.086], [-3.16, 5.268, -10.727], [-0.629, 2.06, -10.757], [0.057, 5.442, -10.446], [-1.514, 4.034, -10.257], [1.314, 1.284, -10.237], [2.135, 5.204, -10.105], [-4.311, 5.584, -9.205], [-1.271, 1.474, -9.032], [-5.762, 4.224, -8.577], [0.079, 6.086, -8.508], [2.751, 4.282, -8.338], [-4.56, 2.994, -7.617], [1.427, 2.902, -7.621], [-1.733, 6.348, -7.657], [1.904, 6.65, -7.864], [-0.558, 2.785, -7.674], [5.0, 5.597, -7.811], [-2.793, 4.031, -7.455], [-4.888, 2.877, -5.556], [-3.203, 5.674, -5.592], [-1.632, 2.741, -5.518], [0.009, 5.591, -5.218], [-0.028, 0.04, -5.741], [1.645, 2.805, -5.616], [3.234, 5.586, -5.737], [-6.522, 3.75, -4.971], [3.258, 3.749, -4.971], [-3.243, 3.76, -4.912], [-1.579, 6.6, -4.896], [-1.683, 0.884, -4.898], [0.028, 3.719, -4.9], [1.637, 6.578, -4.999], [-6.478, 3.74, -2.929], [3.239, 3.74, -2.929], [-3.239, 3.74, -2.929], [-1.619, 6.545, -2.929], [-1.619, 0.935, -2.929], [0.0, 3.74, -2.929], [1.619, 6.545, -2.929], [-4.858, 2.805, -2.296], [-3.239, 5.61, -2.296], [-1.619, 2.805, -2.296], [0.0, 5.61, -2.296], [0.0, 0.0, -2.296], [1.619, 2.805, -2.296], [3.239, 5.61, -2.296], [-4.858, 2.805, -0.316], [-3.239, 5.61, -0.316], [-1.619, 2.805, -0.316], [0.0, 5.61, -0.316], [0.0, 0.0, -0.316], [1.619, 2.805, -0.316], [3.239, 5.61, -0.316], [-6.478, 3.74, 0.316], [3.239, 3.74, 0.316], [-3.239, 3.74, 0.316], [-1.619, 6.545, 0.316], [-1.619, 0.935, 0.316], [0.0, 3.74, 0.316], [1.619, 6.545, 0.316], [-6.478, 3.74, 2.296], [3.239, 3.74, 2.296], [-3.239, 3.74, 2.296], [-1.619, 6.545, 2.296], [-1.619, 0.935, 2.296], [0.0, 3.74, 2.296], [1.619, 6.545, 2.296], [-4.858, 2.805, 2.929], [-3.239, 5.61, 2.929], [-1.619, 2.805, 2.929], [0.0, 5.61, 2.929], [0.0, 0.0, 2.929], [1.619, 2.805, 2.929], [3.239, 5.61, 2.929], [-4.878, 2.836, 4.888], [-3.265, 5.668, 4.882], [-1.63, 2.802, 4.876], [-0.043, 5.561, 4.885], [0.08, -0.01, 4.883], [1.627, 2.782, 4.923], [3.241, 5.575, 4.875], [-6.464, 3.741, 5.675], [3.222, 3.748, 5.649], [-3.237, 3.782, 5.485], [-1.628, 6.545, 5.576], [-1.592, 0.907, 5.462], [-0.011, 3.703, 5.574], [1.602, 6.533, 5.421], [-1.432, 0.827, 7.355], [1.552, 6.538, 7.324], [-3.264, 3.906, 7.406], [-1.667, 6.536, 7.535], [-0.07, 3.632, 7.532], [3.193, 3.81, 7.632], [-6.39, 3.694, 7.706], [-0.002, 5.556, 8.039], [-4.692, 2.736, 8.098], [-1.746, 2.713, 8.1], [3.262, 5.75, 8.145], [1.584, 2.836, 8.296], [-1.594, 8.359, 8.284], [-3.281, 5.657, 8.306], [-3.074, 1.773, 9.484], [0.204, 5.796, 9.9], [1.438, 2.911, 10.239], [-3.172, 5.475, 10.289], [6.256, 5.512, 10.316], [1.651, 6.94, 10.516], [-3.308, 3.512, 10.677], [-6.737, 3.805, 10.68], [-1.688, 1.129, 10.744], [-1.498, 6.347, 10.862], [0.503, 4.313, 11.238], [3.202, 3.079, 11.252], [-5.155, 3.061, 11.54], [-2.068, 2.469, 12.288], [-0.415, 5.451, 12.618], [0.16, 7.401, 12.795], [2.687, 3.372, 13.137], [-5.22, 4.111, 13.394], [4.882, 5.974, 13.728], [2.446, 6.651, 14.039], [-0.339, 2.746, 14.114], [-2.752, 6.427, 13.929], [-6.835, 2.927, 14.434], [-3.306, 3.838, 14.532], [1.235, 4.843, 15.155], [-1.081, 5.76, 15.752], [-2.182, 1.564, 15.901], [2.573, 2.198, 16.09], [-3.576, 7.076, 16.456], [-0.089, 3.029, 16.891], [-4.959, 1.968, 16.73], [-2.865, 4.129, 17.429], [-7.685, 2.968, 17.393], [2.023, 4.805, 17.648], [-2.32, 1.19, 18.623], [-0.71, 5.804, 18.549], [-5.472, 4.804, 18.765], [-3.348, 6.742, 19.24], [-0.114, 3.031, 19.622], [-5.017, 2.002, 19.489], [-2.828, 3.925, 20.403], [-7.67, 3.026, 20.243], [2.083, 4.791, 20.401]]}, "structure_relaxed_in_r2scan": {"lattice_angstrom": [[6.478, 5.61, 0.0], [-8.097, 2.805, 0.0], [-4.01, 0.543, 36.313]], "species": ["Zn", "Zn", "Zn", "Zr", "Zr", "Zr", "Zn", "Zn", "Zn", "O", "O", "Zr", "O", "O", "Zr", "O", "O", "Zr", "Zr", "Zr", "O", "O", "O", "O", "O", "Zn", "O", "Zn", "O", "O", "Zn", "Zn", "Zn", "Zn", "Zn", "Zn", "Zn", "Zn", "Zn", "Zn", "Zn", "Zn", "O", "O", "O", "O", "O", "O", "O", "Zn", "Zn", "Zn", "Zn", "Zn", "Zn", "Zn", "O", "O", "O", "O", "O", "O", "O", "Zn", "Zn", "Zn", "Zn", "Zn", "Zn", "Zn", "O", "O", "O", "O", "O", "O", "O", "Zn", "Zn", "Zn", "Zn", "Zn", "Zn", "Zn", "O", "O", "O", "O", "O", "O", "O", "Zn", "Zn", "Zn", "Zn", "Zn", "Zn", "Zn", "O", "O", "O", "O", "O", "O", "O", "Zn", "Zn", "Zn", "Zn", "Zn", "Zn", "Zn", "O", "O", "O", "O", "O", "O", "O", "Zr", "Zn", "Zn", "Zn", "Zn", "O", "O", "O", "O", "O", "O", "O", "Zr", "Zn", "Zr", "O", "Zr", "O", "Zn", "Zn", "Zn", "Zn", "Zr", "Zr", "Zn", "Zn", "Zn", "Zn", "Zr", "Zr", "Zr", "Zn", "Zn", "Zn", "Zr", "Zr", "Zr", "Zn", "Zn", "Zn", "Zr", "Zr", "Zr"], "cartesian_positions_angstrom": [[-6.203, 3.452, -14.855], [3.435, 5.366, -14.908], [-1.547, 4.336, -14.537], [-0.793, 1.347, -14.06], [0.832, 6.312, -14.229], [-4.54, 5.512, -13.703], [-3.269, 2.79, -13.322], [-1.879, 6.755, -13.184], [0.723, 3.701, -13.07], [-0.138, 0.726, -12.245], [3.907, 3.852, -11.934], [-6.232, 3.114, -11.925], [1.036, 6.784, -11.982], [-4.34, 4.003, -11.914], [2.927, 5.606, -11.842], [-2.438, 1.663, -11.798], [-1.557, 6.573, -11.15], [-3.161, 5.254, -10.776], [-0.642, 2.109, -10.786], [0.048, 5.521, -10.422], [-1.427, 4.07, -10.282], [1.314, 1.286, -10.249], [2.11, 5.289, -10.021], [-4.276, 5.494, -9.225], [-1.255, 1.487, -9.07], [-5.757, 4.22, -8.582], [-0.003, 6.17, -8.512], [2.842, 4.265, -8.337], [-4.57, 2.97, -7.607], [1.442, 2.918, -7.635], [-1.794, 6.313, -7.612], [1.849, 6.614, -7.837], [-0.54, 2.737, -7.655], [5.088, 5.606, -7.873], [-2.779, 3.96, -7.443], [-4.904, 2.864, -5.558], [-3.235, 5.644, -5.575], [-1.632, 2.736, -5.509], [-0.018, 5.6, -5.23], [-0.053, 0.06, -5.715], [1.626, 2.811, -5.627], [3.21, 5.59, -5.755], [-6.527, 3.755, -4.959], [3.238, 3.751, -4.974], [-3.249, 3.744, -4.905], [-1.611, 6.606, -4.902], [-1.712, 0.877, -4.892], [0.019, 3.734, -4.888], [1.612, 6.572, -4.978], [-6.478, 3.74, -2.929], [3.239, 3.74, -2.929], [-3.239, 3.74, -2.929], [-1.619, 6.545, -2.929], [-1.619, 0.935, -2.929], [0.0, 3.74, -2.929], [1.619, 6.545, -2.929], [-4.858, 2.805, -2.296], [-3.239, 5.61, -2.296], [-1.619, 2.805, -2.296], [0.0, 5.61, -2.296], [0.0, 0.0, -2.296], [1.619, 2.805, -2.296], [3.239, 5.61, -2.296], [-4.858, 2.805, -0.316], [-3.239, 5.61, -0.316], [-1.619, 2.805, -0.316], [0.0, 5.61, -0.316], [0.0, 0.0, -0.316], [1.619, 2.805, -0.316], [3.239, 5.61, -0.316], [-6.478, 3.74, 0.316], [3.239, 3.74, 0.316], [-3.239, 3.74, 0.316], [-1.619, 6.545, 0.316], [-1.619, 0.935, 0.316], [0.0, 3.74, 0.316], [1.619, 6.545, 0.316], [-6.478, 3.74, 2.296], [3.239, 3.74, 2.296], [-3.239, 3.74, 2.296], [-1.619, 6.545, 2.296], [-1.619, 0.935, 2.296], [0.0, 3.74, 2.296], [1.619, 6.545, 2.296], [-4.858, 2.805, 2.929], [-3.239, 5.61, 2.929], [-1.619, 2.805, 2.929], [0.0, 5.61, 2.929], [0.0, 0.0, 2.929], [1.619, 2.805, 2.929], [3.239, 5.61, 2.929], [-4.888, 2.844, 4.899], [-3.279, 5.67, 4.885], [-1.638, 2.811, 4.88], [-0.049, 5.566, 4.892], [0.078, -0.002, 4.889], [1.62, 2.782, 4.934], [3.229, 5.575, 4.88], [-6.473, 3.746, 5.688], [3.214, 3.75, 5.651], [-3.244, 3.785, 5.486], [-1.642, 6.548, 5.56], [-1.603, 0.913, 5.442], [-0.018, 3.706, 5.568], [1.596, 6.54, 5.415], [-1.452, 0.841, 7.332], [1.55, 6.56, 7.324], [-3.276, 3.909, 7.413], [-1.694, 6.539, 7.523], [-0.082, 3.639, 7.535], [3.184, 3.816, 7.649], [-6.408, 3.709, 7.748], [-0.021, 5.571, 8.005], [-4.705, 2.751, 8.094], [-1.758, 2.713, 8.103], [3.254, 5.762, 8.133], [1.569, 2.857, 8.297], [-1.624, 8.362, 8.254], [-3.293, 5.66, 8.315], [-3.057, 1.758, 9.509], [0.156, 5.824, 9.866], [1.391, 2.928, 10.256], [-3.192, 5.458, 10.319], [6.233, 5.492, 10.298], [1.647, 6.928, 10.47], [-3.308, 3.494, 10.677], [-6.752, 3.786, 10.564], [-1.7, 1.077, 10.762], [-1.537, 6.38, 10.859], [0.35, 4.31, 11.143], [3.154, 2.997, 11.267], [-5.18, 3.079, 11.446], [-1.954, 2.325, 12.353], [-0.421, 5.454, 12.6], [0.238, 7.372, 12.746], [2.718, 3.252, 13.206], [-5.052, 4.003, 13.348], [5.161, 6.089, 13.979], [2.619, 6.534, 14.166], [-0.125, 2.764, 14.161], [-2.718, 6.442, 13.961], [-6.661, 2.871, 14.434], [-3.227, 3.824, 14.558], [1.172, 4.836, 15.135], [-1.047, 5.854, 15.809], [-2.146, 1.604, 16.014], [2.549, 2.209, 16.093], [-3.613, 7.082, 16.492], [-0.08, 3.01, 17.033], [-4.888, 1.969, 16.747], [-2.866, 4.151, 17.476], [-7.648, 2.938, 17.413], [1.995, 4.83, 17.687], [-2.34, 1.183, 18.7], [-0.733, 5.818, 18.635], [-5.486, 4.832, 18.786], [-3.375, 6.781, 19.288], [-0.192, 3.062, 19.785], [-5.04, 1.996, 19.509], [-2.899, 3.98, 20.444], [-7.641, 3.093, 20.316], [2.036, 4.812, 20.483]]}}], "notes_on_the_results": {"why_null": "Values of electron_barrier_eV, hole_barrier_eV, barrier_standard_error_eV, barrier_standard_error_is and rough_electron_barrier_at_the_opposite_face_eV that aren't known to be sound are left out.", "notes": ["in cells 1 and 2 one or more of the contact's atoms have at least four O neighbours, as in their oxide, which the mixed layer's thickness can miss; the barrier is that of this reacted interface", "in all of its cells the two crystals have mixed, so the interface isn't abrupt: the barrier there is that of the mixed layer found, and not of the contact's own crystal and face, and the interface energy includes the heat of that reaction, as far as this thin cell and short search let it go", "the search could add or remove atoms at the chemical potentials given, as if from a reservoir, and the interface energy includes what that gained; had the two crystals been their only source, with pure elements left over, the same cells would give −1.53 J/m², or less if those elements reacted in turn", "in cell 1 the thin contact has sheared, changed its structure or lost its order, as most atoms in its middle have left its crystal's sites, and the interface energy includes what that gained"]}, "run_times": ["structure search with the learned potential PET-MAD, 2 runs (162 to 178 atoms): 848 to 870 s each on 16 vCPUs (AMD EPYC).", "r²SCAN relaxation in our DFT code, 2 runs (162 to 178 atoms): 187 to 883 s each on 16 vCPUs (AMD EPYC).", "r²SCAN single point in our DFT code (178 atoms): 1,091 s on 16 vCPUs (Intel Xeon).", "r²SCAN single point in our DFT code (162 atoms): 214 s on 16 vCPUs (Intel Xeon).", "structure search with the learned potential PET-MAD (169 atoms): 1,209 s on 16 vCPUs (AMD EPYC)."]}